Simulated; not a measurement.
{"formula": "Ag2SbS3", "space_group": "Imm2", "property": "plasma frequency and Fermi velocity", "method": {"name": "r²SCAN+rVV10", "program": "The DFT code and BoltzTraP2 26.3.1", "known_error": "In our tests on 28 metals, its plasma frequencies missed the measured ones by 13% in the median and were mostly too high, most of all in the magnets Fe and FeSn, at 1.7 and 2.6 times the measured."}, "notes": ["BoltzTraP2 interpolated the bands from 613 irreducible k-points. The sums over the Fermi surface are at 300 K, without spin–orbit coupling. The plasma frequency is Drude's, unscreened. All electrons are taken to have one mean free path λ, which isn't calculated. Correlations that make electrons heavier are left out."], "caution": "Some of these results are doubtful; see the notes after them.", "values": {"plasma_frequency_eV": 2.45, "rms_fermi_velocity_1e5_m_per_s": 4.77, "resistivity_times_mean_free_path_1e-16_ohm_m2": 48.4, "lowest_plasma_frequency_eV": 0.85, "highest_plasma_frequency_eV": 4.01, "resistivity_times_mean_free_path_along_best_axis_1e-16_ohm_m2": 20.5, "resistivity_times_mean_free_path_along_worst_axis_1e-16_ohm_m2": 203}, "structure": {"cell": {"a": 4.773, "b": 12.04, "c": 4.78}, "sites": [["Ag", "4d", 0, 0.3287, 0], ["Sb", "2a", 0, 0, 0.0155], ["S", "2b", 0, 0.5, 0.338], ["S", "4d", 0, 0.1579, 0.3245]], "relaxed_in": "r²SCAN+rVV10", "starting_structure": "a calculated one from the Alexandria database"}, "ground_state": {"method": "r²SCAN+rVV10", "program": "dft", "energy_above_hull_meV_per_atom": 61, "magnetic_order": "none"}, "notes_on_the_results": {"notes": ["The plasma frequency is 4.01 eV along a, 1.13 along c and 0.85 along b, with a root mean square of 2.45. On their own k-mesh, these sums have 0.23 states per eV and atom at the Fermi level.", "The resistivity times λ is 20.5 × 10⁻¹⁶ Ω m² along a, 120 along c and 203 along b, with a harmonic mean of 48.4.", "Its free electrons move almost only along one direction. Such a metal often opens a gap by a Peierls distortion, which needs a larger cell or less symmetry than the relaxation allows."]}, "run_times": {"this_property": ["r²SCAN+rVV10 single point with band energies (6 atoms, 320 k-points, bands at 98 k-points): 22 s on 4 vCPUs (AMD EPYC).", "r²SCAN+rVV10 single point with band energies, 4 runs (6 atoms, 320 k-points): from 10 s (bands at 258 k-points) to 14 s (bands at 320 k-points) on 16 vCPUs (AMD EPYC), summing to 47 s.", "BoltzTraP2, band interpolation and Boltzmann transport, 3 runs (6 atoms, 3 bands): from 3 s (98 irreducible k-points) to 4 s (613 irreducible k-points) on 4 vCPUs (AMD EPYC), summing to 10 s.", "Together these used 15 vCPU-minutes."]}}